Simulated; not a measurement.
{"material": "amorphous SiO₂/largely crystalline HfO₂ with an oxide layer of 75% Gd and 25% Th", "family": "dipole layers between amorphous silica and largely crystalline hafnia", "design": {"dopant": "Gd", "codopant": "Th", "share": 25}, "added_cations_1e14_per_cm2": {"Gd": 5.44, "Th": 1.81}, "method": "Learned potentials made this structure. NEP89 quenched the two films, and PET-MAD relaxed them, and then, with every mass set to 25 u, melted the middle of the stack at 5000 K, held it at 3200 K for 4.5 ps, cooled it to 1400 K in 9 ps and then to 100 K, and relaxed it. r²SCAN in VASP at 420 eV (PAW, Γ point, dipole correction) then relaxed it for up to 12 steps, towards 0.12 eV/Å. Atoms tagged 0 stayed where the potentials put them, and those tagged 2 moved as one body. A threshold shift is the vacuum step of a blank, which is the same stack with a layer of HfO₂, less this stack's. The learned potential is poor for open 4f shells, so it melted Y in place of Gd, and only the DFT relaxation tells the two apart. There Gd is trivalent, with its 4f electrons held in the core, so their levels are left out of the gap. Our DFT code has no PAW file of Eu, Gd or Yb with 4f in the core, so VASP calculated these cells. The undoped ones are our DFT code's.", "check_against_measurements": "This method missed its check: for six elements, differences between mean shifts were 0.32 V off, where 0.25 was allowed and predicting no change gives 0.44. That supports a large change's direction, and not its size. The other quantities are unchecked. Measured with Gd alone, in other stacks: about −0.35 V from a cap of unknown dose, though +0.11 V without the gate's silicon overlayer (Caraveo-Frescas et al., Applied Physics Letters, 2012). No measured shift was compared for Th.", "limits": "There is no silicon channel, gate metal or fixed charge, and the layer was put at the interface by hand. The potentials have no explicit long-range electrostatics. PET-MAD's energies favour large dipoles more than r²SCAN's do, so it probably exaggerates differences between layers. The slab's free faces can set its gap. The melt's height is fixed by an assumed volume for each oxide, which the added thickness mostly repeats.", "note": "This is one small glass. Its step scatters from glass to glass by 0.6 to 1.2 V, depending on the layer, so only the mean of many is a prediction. A state's shares are of its weight inside VASP's PAW spheres, and another division would give other shares.", "zero_of_the_shifts": "The blank only adds HfO₂ to HfO₂, which should shift nothing, yet its vacuum step lies 0.26 ± 0.05 V from that of the stack with no layer, for an unknown cause. So the zero of these shifts is unsure by about that much, and those from the blank were mostly more negative than the measured ones.", "threshold_shift_of_all_cells_V": {"mean": -0.355, "standard_error": 0.073, "cells": 128, "mean_from_the_stack_with_no_layer": -0.09}, "r2SCAN": {"vacuum_step_hafnia_less_silica_eV": -0.91, "slab_gap_eV": 4.372, "highest_filled_state_shares": {"O": 0.94, "Si": 0.0, "Hf": 0.06, "Gd": 0.0, "Th": 0.0}, "lowest_empty_state_shares": {"O": 0.26, "Si": 0.03, "Hf": 0.1, "Gd": 0.27, "Th": 0.34}, "threshold_shift_V": -0.75, "largest_force_left_eV_per_angstrom": 0.255, "dopants": {"Gd": {"effective_coordination_number": 5.19, "oxygen_bond_angstrom": 2.285, "share_of_its_oxygens_on_Si": 0.25, "share_of_its_oxygens_on_Hf": 0.62}, "Th": {"effective_coordination_number": 4.46, "oxygen_bond_angstrom": 2.258, "share_of_its_oxygens_on_Si": 0.5, "share_of_its_oxygens_on_Hf": 0.4}}, "Si_O_Si_bridges": 44, "oxygens_on_one_Si": 8, "O_O_bonds": 0}, "structure_from_the_learned_potentials": {"cell_angstrom": [10.5, 10.5, 29.0], "elements": "O O O O O O Si O O O O Si O Si O O O O O O Si Si O O O Si O O Si Si O O Si O O O Si Si O O O Si O Si O Si O O O O O Si Si Si O O Si Si O Si O Si O Si O O O Si O O O Si O Hf Hf O O Hf O Hf Hf O O Hf O O Hf O O O O O Hf Hf Hf O O O O O O Hf O Hf O O O Hf O Hf O Hf Hf Hf O O Hf O O O O O O Hf O O O O O O O O Hf O O O Hf Hf O O Hf Hf O O O O Gd O Gd O Gd Gd Th Th O Gd O O O O Gd O O O O", "tags": "011100101001001010101011100101000010110010110100011001110010010011011101122211221122222221111111222122221222111221111121211112221121122121222111111111111111111111111", "positions_angstrom": [[5.513, 0.102, 5.326], [9.747, 0.497, 9.57], [10.494, 6.273, 11.954], [6.028, 7.19, 10.221], [1.048, 9.253, 6.09], [4.401, 6.578, 8.214], [4.34, 3.406, 9.459], [0.268, 1.223, 5.285], [4.874, 0.208, 12.269], [9.171, 1.807, 7.271], [7.974, 6.078, 5.157], [2.493, 8.706, 14.378], [6.774, 4.021, 6.135], [9.333, 6.546, 7.899], [6.955, 1.76, 11.929], [2.059, 8.61, 8.403], [9.707, 8.726, 11.213], [5.366, 3.629, 8.217], [9.378, 6.677, 9.513], [2.837, 3.448, 8.777], [4.994, 7.778, 9.147], [8.251, 4.642, 5.936], [4.413, 4.604, 10.557], [8.001, 6.758, 11.816], [3.785, 8.486, 13.373], [6.03, 10.327, 8.34], [4.247, 4.987, 6.172], [6.326, 0.14, 9.894], [10.263, 1.562, 8.424], [2.336, 8.756, 9.962], [8.074, 7.434, 7.344], [4.642, 2.486, 5.918], [9.298, 1.867, 5.651], [9.106, 3.44, 5.214], [10.083, 0.512, 12.235], [2.879, 0.58, 5.825], [5.782, 1.092, 11.116], [1.513, 6.056, 11.381], [4.71, 0.629, 7.8], [7.489, 8.835, 5.23], [4.126, 1.672, 14.955], [4.408, 0.924, 6.21], [1.82, 7.478, 10.734], [10.362, 10.232, 10.856], [7.22, 0.104, 7.287], [4.231, 4.958, 12.133], [5.75, 8.758, 8.103], [9.016, 5.047, 7.325], [2.831, 7.26, 6.269], [1.891, 2.564, 11.111], [1.502, 10.004, 10.621], [1.318, 0.357, 6.206], [1.547, 7.996, 6.996], [1.564, 3.45, 9.816], [2.756, 5.672, 12.342], [1.335, 4.993, 10.195], [7.268, 7.373, 5.911], [4.265, 6.544, 6.592], [6.285, 8.487, 12.589], [5.257, 3.793, 6.604], [1.049, 0.831, 7.742], [6.416, 7.079, 11.78], [5.643, 7.14, 5.95], [7.098, 10.354, 5.675], [4.694, 2.08, 10.381], [3.96, 8.714, 10.029], [0.276, 7.023, 7.279], [5.13, 9.398, 13.27], [5.474, 5.97, 12.488], [0.212, 2.948, 9.088], [8.124, 0.929, 5.013], [9.398, 7.1, 11.074], [8.575, 3.748, 14.482], [0.456, 1.882, 23.556], [0.457, 7.137, 23.554], [5.709, 3.035, 23.978], [5.637, 2.985, 16.732], [5.518, 0.926, 16.126], [9.21, 8.286, 23.979], [9.207, 9.722, 22.451], [0.265, 0.579, 19.784], [9.243, 8.993, 15.89], [2.201, 8.284, 23.981], [7.456, 7.138, 23.56], [7.456, 0.632, 21.97], [3.956, 0.632, 21.968], [2.206, 4.471, 22.458], [5.707, 8.286, 23.987], [9.207, 5.844, 23.928], [9.225, 9.795, 20.348], [1.194, 7.818, 14.099], [3.658, 2.411, 19.066], [5.486, 3.453, 18.756], [9.084, 0.533, 16.606], [7.46, 0.224, 19.765], [7.202, 6.928, 17.102], [7.46, 3.359, 22.163], [3.956, 5.884, 21.973], [0.46, 5.875, 21.975], [7.456, 4.368, 18.386], [0.458, 3.349, 22.165], [3.956, 7.134, 23.559], [5.704, 0.594, 23.925], [2.205, 9.719, 22.449], [2.19, 4.898, 20.306], [0.456, 8.599, 22.156], [2.209, 5.842, 23.929], [5.708, 4.475, 22.453], [9.404, 2.631, 16.996], [4.22, 0.55, 19.655], [8.994, 7.051, 19.238], [5.706, 9.723, 22.455], [9.21, 4.473, 22.457], [7.39, 5.976, 19.869], [5.725, 4.614, 20.374], [9.196, 4.755, 20.403], [2.203, 3.76, 18.61], [5.696, 9.836, 20.341], [2.204, 3.031, 23.986], [4.467, 0.02, 17.706], [3.957, 3.357, 22.168], [0.167, 10.43, 17.899], [2.173, 7.426, 19.949], [3.962, 6.371, 19.846], [0.586, 7.423, 17.923], [9.205, 0.592, 23.923], [3.957, 8.606, 22.17], [0.456, 0.625, 21.971], [5.834, 7.12, 19.916], [7.478, 10.441, 17.788], [7.455, 5.885, 21.975], [6.037, 1.733, 19.571], [9.231, 7.392, 17.129], [9.207, 3.034, 23.983], [5.705, 5.844, 23.927], [2.253, 10.288, 19.934], [7.457, 1.888, 23.552], [0.468, 6.316, 19.773], [7.456, 8.606, 22.168], [2.205, 0.59, 23.921], [3.955, 1.884, 23.554], [9.409, 3.425, 18.858], [4.004, 7.629, 18.167], [1.932, 10.224, 14.038], [7.373, 1.134, 15.373], [9.95, 0.905, 14.848], [0.096, 3.893, 15.545], [5.521, 9.691, 14.837], [8.394, 1.868, 13.547], [4.021, 4.912, 18.378], [7.352, 4.735, 16.055], [3.886, 3.858, 15.39], [5.229, 7.704, 16.417], [2.626, 1.723, 13.015], [5.285, 5.634, 15.578], [2.158, 8.821, 18.035], [4.23, 3.704, 13.136], [0.789, 2.449, 19.284], [9.403, 5.722, 16.134], [2.114, 3.847, 16.634], [10.281, 9.434, 13.917], [8.905, 1.712, 19.702], [0.37, 4.826, 18.403], [1.628, 3.167, 14.137], [3.026, 8.519, 15.901]]}, "structure_after_r2SCAN": {"cell_angstrom": [10.5, 10.5, 29.0], "elements": "O O O O O O Si O O O O Si O Si O O O O O O Si Si O O O Si O O Si Si O O Si O O O Si Si O O O Si O Si O Si O O O O O Si Si Si O O Si Si O Si O Si O Si O O O Si O O O Si O Hf Hf O O Hf O Hf Hf O O Hf O O Hf O O O O O Hf Hf Hf O O O O O O Hf O Hf O O O Hf O Hf O Hf Hf Hf O O Hf O O O O O O Hf O O O O O O O O Hf O O O Hf Hf O O Hf Hf O O O O Gd O Gd O Gd Gd Th Th O Gd O O O O Gd O O O O", "tags": "011100101001001010101011100101000010110010110100011001110010010011011101122211221122222221111111222122221222111221111121211112221121122121222111111111111111111111111", "positions_angstrom": [[5.513, 0.102, 5.326], [9.74, 0.464, 9.519], [10.509, 6.252, 11.944], [6.097, 7.221, 10.178], [1.048, 9.253, 6.09], [4.401, 6.578, 8.214], [4.334, 3.444, 9.446], [0.268, 1.223, 5.285], [4.977, 0.321, 12.243], [9.171, 1.807, 7.271], [7.974, 6.078, 5.157], [2.523, 8.814, 14.249], [6.774, 4.021, 6.135], [9.333, 6.546, 7.899], [7.015, 1.938, 11.758], [2.059, 8.61, 8.403], [9.746, 8.717, 11.154], [5.366, 3.629, 8.217], [9.375, 6.652, 9.511], [2.837, 3.448, 8.777], [5.008, 7.773, 9.142], [8.251, 4.642, 5.936], [4.429, 4.684, 10.491], [8.03, 6.798, 11.825], [3.829, 8.636, 13.256], [6.03, 10.327, 8.34], [4.247, 4.987, 6.172], [6.332, 0.173, 9.878], [10.263, 1.562, 8.424], [2.354, 8.759, 9.957], [8.074, 7.434, 7.344], [4.642, 2.486, 5.918], [9.298, 1.867, 5.651], [9.106, 3.44, 5.214], [10.049, 0.54, 12.145], [2.879, 0.58, 5.825], [5.826, 1.187, 11.058], [1.528, 6.063, 11.367], [4.71, 0.629, 7.8], [7.489, 8.835, 5.23], [4.203, 1.79, 14.893], [4.408, 0.924, 6.21], [1.819, 7.481, 10.713], [10.379, 10.224, 10.805], [7.22, 0.104, 7.287], [4.272, 5.029, 12.066], [5.75, 8.758, 8.103], [9.016, 5.047, 7.325], [2.831, 7.26, 6.269], [1.872, 2.571, 11.1], [1.521, 10.013, 10.6], [1.318, 0.357, 6.206], [1.547, 7.996, 6.996], [1.558, 3.452, 9.809], [2.788, 5.705, 12.318], [1.347, 5.001, 10.18], [7.268, 7.373, 5.911], [4.265, 6.544, 6.592], [6.339, 8.572, 12.531], [5.257, 3.793, 6.604], [1.049, 0.831, 7.742], [6.458, 7.151, 11.742], [5.643, 7.14, 5.95], [7.098, 10.354, 5.675], [4.671, 2.127, 10.373], [3.977, 8.701, 10.035], [0.276, 7.023, 7.279], [5.204, 9.504, 13.22], [5.476, 6.074, 12.432], [0.2, 2.951, 9.087], [8.124, 0.929, 5.013], [9.425, 7.098, 11.065], [8.694, 3.981, 14.269], [0.475, 2.19, 23.353], [0.475, 7.445, 23.351], [5.728, 3.344, 23.775], [5.716, 3.136, 16.628], [5.646, 1.102, 16.06], [9.229, 8.595, 23.776], [9.226, 10.03, 22.247], [0.267, 0.876, 19.606], [9.16, 9.264, 15.83], [2.22, 8.593, 23.777], [7.475, 7.447, 23.356], [7.474, 0.941, 21.767], [3.974, 0.941, 21.764], [2.225, 4.779, 22.254], [5.726, 8.594, 23.784], [9.226, 6.153, 23.725], [9.216, 10.111, 20.151], [1.236, 7.918, 13.944], [3.677, 2.683, 18.897], [5.511, 3.714, 18.609], [9.092, 0.856, 16.445], [7.46, 0.564, 19.609], [7.221, 7.116, 17.149], [7.478, 3.667, 21.96], [3.975, 6.192, 21.769], [0.478, 6.184, 21.772], [7.482, 4.586, 18.249], [0.477, 3.658, 21.962], [3.974, 7.443, 23.356], [5.722, 0.903, 23.721], [2.224, 10.028, 22.246], [2.223, 5.17, 20.125], [0.475, 8.908, 21.953], [2.228, 6.151, 23.726], [5.727, 4.784, 22.25], [9.354, 2.962, 16.807], [4.231, 0.84, 19.504], [9.044, 7.344, 19.128], [5.725, 10.032, 22.252], [9.229, 4.782, 22.253], [7.394, 6.265, 19.644], [5.743, 4.906, 20.188], [9.224, 5.047, 20.205], [2.232, 4.02, 18.452], [5.728, 10.131, 20.156], [2.223, 3.34, 23.782], [4.473, 0.254, 17.586], [3.976, 3.666, 21.965], [0.152, 10.747, 17.726], [2.175, 7.686, 19.784], [3.98, 6.623, 19.676], [0.59, 7.687, 17.748], [9.224, 0.9, 23.72], [3.976, 8.915, 21.967], [0.474, 0.934, 21.768], [5.836, 7.381, 19.754], [7.39, 10.895, 17.591], [7.474, 6.193, 21.772], [6.018, 2.034, 19.498], [9.215, 7.652, 17.028], [9.226, 3.342, 23.78], [5.723, 6.152, 23.724], [2.254, 10.584, 19.789], [7.476, 2.197, 23.349], [0.486, 6.582, 19.591], [7.474, 8.915, 21.965], [2.224, 0.898, 23.718], [3.974, 2.193, 23.35], [9.445, 3.716, 18.691], [4.008, 7.876, 18.05], [1.946, 10.333, 13.976], [7.43, 1.369, 15.144], [10.042, 1.114, 14.741], [0.184, 4.204, 15.367], [5.602, 9.805, 14.777], [8.514, 2.083, 13.327], [4.066, 5.168, 18.188], [7.449, 4.869, 15.895], [3.957, 4.016, 15.287], [5.248, 7.822, 16.33], [2.738, 1.818, 13.002], [5.411, 5.804, 15.41], [2.187, 9.109, 17.893], [4.342, 3.752, 13.027], [0.805, 2.724, 19.083], [9.406, 6.036, 15.963], [2.164, 4.086, 16.501], [10.265, 9.557, 13.878], [8.929, 2.011, 19.522], [0.406, 5.099, 18.214], [1.762, 3.363, 14.036], [3.06, 8.621, 15.764]]}, "run_times": ["melt and quench of 2 cells with the learned potential PET-MAD, 64 runs (165 atoms): 2,091 to 6,829 s each on 4 vCPUs (AMD EPYC, Intel Xeon).", "r²SCAN relaxation in VASP, 128 runs (165 atoms): 1,042 to 4,880 s each on 16 vCPUs (AMD EPYC, Intel Xeon).", "HSE06 single point in VASP, 4 runs (165 atoms): 1,781 to 2,546 s each on 16 vCPUs (AMD EPYC)."]}